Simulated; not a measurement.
{"formula": "Ni2VO3(PO4)", "space_group": "Cm", "property": "lattice thermal conductivity", "of": {"temperature_K": 600}, "method": {"name": "the phonons' Boltzmann equation with three-phonon, four-phonon and isotope scattering but none by spins, and wave-like tunnelling between branches, on forces from r²SCAN+U", "program": "The DFT code, phono3py 4.13 and FourPhonon 1.3, with our own scripts for the force constants", "known_error": "In our test of r²SCAN near 300 K on 7 crystals with such strongly damped phonons, it was typically a factor of 1.4 from the measured value, and mostly too low. None of those was a metal or a magnet, or held hydrogen."}, "notes": ["The crystal is taken as perfectly ordered, and any mixing of its elements on one kind of site, as in a solid solution, would usually lower the conductivity, and greatly if their masses differ widely.", "The conductivity is a mean over directions, for the perfect lattice as it is at 0 K, whether or not that survives to this temperature.", "The force constants were fitted to the forces in 70 randomly displaced supercells, with Born charges found by perturbation theory with PBEsol+U, on the crystal as relaxed in that, with a U of 6.2 eV on Ni and 2.4 eV on V.", "The forces are those of the antiferromagnetic state that was calculated, at 0 K. Heat that the spins carry is left out, and so is their scattering of phonons. That scattering would lower the lattice's part, above all where the spins are disordered. In our test at 300 K, MnF₂, MnO and MnTe, and NiO and Fe₂O₃ with a U, came out at 0.7 to 1.4 times their measured conductivities, but Cr₂O₃ at 3.4 times.", "The strongest bonds set the cubic forces' share, which says little of a loosely held atom.", "The carriers' medians are weighted by the heat that each mode carries, and that of the free path needn't be the product of the other two. These medians follow whichever modes still carry the heat, so more scattering can raise them.", "Branches are counted from the lowest at each wavevector.", "The phonons' mesh has 770 wavevectors, and a listed mode's share of the heat is that of all its equivalent wavevectors together. The modes nearest Γ also stand for the longer waves that the mesh misses, so their shares, and those of the lowest frequencies, depend on the mesh. The four-phonon rates are sampled at random, so the lifetime and share of a mode that is scattered mostly that way can be far off.", "Tunnelling between branches is in the conductivity, and is left out of the shares of the heat and of the medians.", "An element's sites are numbered in the order in which the structure lists them.", "The heat capacity and the diffusivity too are the vibrations' alone.", "Wavevectors q are in the reciprocal axes of the conventional cell. After ≡ comes the shortest equivalent one.", "The remaining notes are on the crystal's structure and ground state.", "In our tests on oxides of divalent Mn or Ni, the gap in r²SCAN with a U was mostly too narrow, by up to 1.8 eV.", "r²SCAN+U can choose the wrong magnetic order, or give one to a crystal that really has none."], "caution": "Some of these results are doubtful; see the notes after them.", "values": {"conductivity_W_per_m_K": 2.0, "conductivity_by_axis_W_per_m_K": {"a": 2.1, "b": 1.9, "c": 2.1}, "principal_conductivities_W_per_m_K": [1.9, 2.0, 2.2], "isotopically_pure_conductivity_W_per_m_K": 2.0, "conductivity_in_100_nm_grains_W_per_m_K": 1.8, "conductivity_by_axis_within_one_100_nm_grain_W_per_m_K": {"a": 2.0, "b": 1.7, "c": 1.9}, "frequency_below_which_heat_is_carried_in_100_nm_grains_cm-1": {"50%": 79, "90%": 322}, "percent_of_heat_by_the_lowest_three_branches_in_100_nm_grains": 77, "lattice_thermal_diffusivity_mm2_per_s": 0.61, "isochoric_heat_capacity_MJ_per_m3_K": 3.32, "heat_carriers": {"median_free_path_nm": 8.6, "median_speed_km_per_s": 3.5, "median_lifetime_ps": 2.2, "percent_of_heat_capacity_that_carries_half_the_heat": 0.58}, "frequency_below_which_heat_is_carried_cm-1": {"50%": 75, "90%": 281}, "percent_of_heat_by_frequency_cm-1": {"0 to 100": 71, "100 to 200": 16, "200 to 300": 4, "300 to 400": 2, "400 to 500": 2, "500 to 600": 0, "over 600": 5}, "percent_of_heat_by_branch": {"1": 30, "2": 26, "3": 24, "4": 2, "5": 1, "6": 1, "7 to 33": 16}, "modes_that_carry_the_most_heat": [{"branch": 3, "at": "q = (0, 0, 1/11)", "equivalent_wavevectors": 2, "frequency_cm-1": 46, "speed_km_per_s": 6.9, "lifetime_ps": 12, "percent_of_heat": 5.4}, {"branch": 1, "at": "q = (0, 1/5, 1/11)", "equivalent_wavevectors": 4, "frequency_cm-1": 31, "speed_km_per_s": 3.2, "lifetime_ps": 18, "percent_of_heat": 3.5}, {"branch": 3, "at": "q = (0, 1/5, 0)", "equivalent_wavevectors": 2, "frequency_cm-1": 52, "speed_km_per_s": 6.3, "lifetime_ps": 6.2, "percent_of_heat": 3.1}, {"branch": 3, "at": "q = (0, 1/5, 1/11)", "equivalent_wavevectors": 4, "frequency_cm-1": 76, "speed_km_per_s": 6.7, "lifetime_ps": 2.7, "percent_of_heat": 2.4}, {"branch": 1, "at": "q = (1/7, 1/5, 0)", "equivalent_wavevectors": 4, "frequency_cm-1": 40, "speed_km_per_s": 3.9, "lifetime_ps": 7.5, "percent_of_heat": 2.2}, {"branch": 3, "at": "q = (1/7, 0, 0)", "equivalent_wavevectors": 2, "frequency_cm-1": 59, "speed_km_per_s": 7.3, "lifetime_ps": 3.4, "percent_of_heat": 2.1}, {"branch": 2, "at": "q = (0, 0, 1/11)", "equivalent_wavevectors": 2, "frequency_cm-1": 29, "speed_km_per_s": 4.4, "lifetime_ps": 10, "percent_of_heat": 1.9}, {"branch": 3, "at": "q = (1/7, 1/5, −1/11)", "equivalent_wavevectors": 4, "frequency_cm-1": 80, "speed_km_per_s": 6.2, "lifetime_ps": 2.2, "percent_of_heat": 1.6}], "heat_capacity_weighted_anharmonic_linewidth_percent_of_frequency": 7.0, "cubic_forces_at_classical_thermal_displacements_percent_of_harmonic": 19, "four_phonon_percent_of_heat_carrying_phonons_scattering": 19, "tunnelling_percent_of_conductivity": 30}, "structure": {"cell": {"a": 6.29, "b": 8.38, "c": 4.728, "beta": 102.01}, "sites": [["Ni", "4b", 0, 0.1858, 0], ["V", "2a", 0.2584, 0, 0.5961], ["P", "2a", 0.7313, 0, 0.4045], ["O", "2a", 0.1291, 0, 0.2392], ["O", "2a", 0.5309, 0, 0.5425], ["O", "2a", 0.9213, 0, 0.6756], ["O", "4b", 0.2335, 0.3485, 0.2237], ["O", "4b", 0.2624, 0.1729, 0.7867]], "relaxed_in": "r²SCAN+U (U = 2.4 eV on Ni and 1 eV on V)", "starting_structure": "a calculated one from the Open Quantum Materials Database"}, "ground_state": {"method": "r²SCAN+U", "program": "dft", "energy_above_hull_meV_per_atom": 20, "magnetic_order": "antiferromagnetic"}, "notes_on_the_results": {"notes": ["The direction of the lowest principal value lies along b.", "The conductivity would be 19% higher without four-phonon scattering, and unchanged in the relaxation-time approximation.", "Our own correction for the longest sound waves, which phono3py's mesh samples poorly, gives 10% of the conductivity.", "The grains' walls are taken to scatter every phonon. The conductivity in grains includes 0.60 W/(m K) of tunnelling, which was calculated again with the walls' scattering added to the modes' widths. The values by axis within one grain include tunnelling.", "Tunnelling isn't calculated again for the mean values without four-phonon scattering and with one isotope of each element, but is held at 0.60 W/(m K).", "By the fitted force constants, the lowest optical mode at Γ is 129 cm⁻¹, with 79% of its kinetic energy on O (51% on O2 and 14% on O4) and 17% on Ni; and the lowest mode of the waves that double the cell, at q = (1, 0, 1/2) ≡ (0, 1, 1/2), is 73 cm⁻¹, with 59% of its kinetic energy on O (30% on O2 and 14% on O5) and 29% on Ni. A mode can be low because its atoms are heavy, so these shares needn't show which atom is held most loosely.", "At 600 K its phonons are strongly damped. Heat then also shifts their frequencies, which is left out, and can change the value by a third or more.", "A separate calculation of its harmonic spectrum, by frozen waves, found no imaginary mode at its own wavevectors."]}, "run_times": {"this_property": ["Drawing of randomly displaced supercells: 3 s on 4 vCPUs (AMD EPYC).", "r²SCAN+U single point, 74 runs (spin-polarised): from 13 s (66 atoms, 4 k-points) to 69 s (110 atoms, 2×2×2 k-mesh) on 16 vCPUs (AMD EPYC), summing to 42 min.", "PBEsol+U single point (22 atoms, 40 k-points, spin-polarised): 21 s on 4 vCPUs (AMD EPYC).", "PBEsol+U single point (22 atoms, 144 k-points, spin-polarised): 18 s on 16 vCPUs (AMD EPYC).", "PBEsol+U relaxation (22 atoms, 40 k-points, spin-polarised, 6 steps): 17 s on 16 vCPUs (AMD EPYC).", "PBEsol+U single point with band energies, 3 runs (22 atoms, 144 k-points, spin-polarised): from 20 s (bands at 20 k-points) to 39 s (bands at 110 k-points) on 16 vCPUs (AMD EPYC), summing to 86 s.", "PBEsol+U DFPT permittivity and Born charges with their ground state (22 atoms, 60 k-points, further k-points of its own for the field's response, spin-polarised): 45 s on 16 vCPUs (AMD EPYC).", "phono3py and FourPhonon, phonon Boltzmann transport with three-phonon scattering and randomly sampled four-phonon processes, after a fit of force constants to given forces (11 atoms, 770 three-phonon q-points): 13 min on 16 vCPUs (AMD EPYC).", "Together these used 15 vCPU-hours."]}}